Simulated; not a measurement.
{"material": "amorphous SiO₂/largely crystalline HfO₂ with an oxide layer of 75% Ba and 25% Ta", "family": "dipole layers between amorphous silica and largely crystalline hafnia", "design": {"dopant": "Ta", "codopant": "Ba", "share": 75}, "added_cations_1e14_per_cm2": {"Ba": 5.44, "Ta": 1.81}, "method": "Learned potentials made this structure. NEP89 quenched the two films, and PET-MAD relaxed them, and then, with every mass set to 25 u, melted the middle of the stack at 5000 K, held it at 3200 K for 4.5 ps, cooled it to 1400 K in 9 ps and then to 100 K, and relaxed it. r²SCAN at 500 eV (PAW, Γ point, dipole correction) then relaxed it for up to 12 steps, towards 0.12 eV/Å. Atoms tagged 0 stayed where the potentials put them, and those tagged 2 moved as one body. The undoped stacks' and crystalline oxides' values were calculated beforehand in the DFT code, with the same PAW files. A threshold shift is the vacuum step of a blank, which is the same stack with a layer of HfO₂, less this stack's.", "check_against_measurements": "This method missed its check: for six elements, differences between mean shifts were 0.32 V off, where 0.25 was allowed and predicting no change gives 0.44. That supports a large change's direction, and not its size. The other quantities are unchecked. No measured shift was compared for Ba.", "limits": "There is no silicon channel, gate metal or fixed charge, and the layer was put at the interface by hand. The potentials have no explicit long-range electrostatics. PET-MAD's energies favour large dipoles more than r²SCAN's do, so it probably exaggerates differences between layers. The slab's free faces can set its gap. The melt's height is fixed by an assumed volume for each oxide, which the added thickness mostly repeats.", "note": "This is one small glass. Its step scatters from glass to glass by 0.6 to 1.2 V, depending on the layer, so only the mean of many is a prediction. A state's shares are as the DFT code divides it among the atoms, and another division would give other shares.", "zero_of_the_shifts": "The blank only adds HfO₂ to HfO₂, which should shift nothing, yet its vacuum step lies 0.26 ± 0.05 V from that of the stack with no layer, for an unknown cause. So the zero of these shifts is unsure by about that much, and those from the blank were mostly more negative than the measured ones.", "threshold_shift_of_all_cells_V": {"mean": -1.09, "standard_error": 0.079, "cells": 127, "mean_from_the_stack_with_no_layer": -0.825}, "r2SCAN": {"vacuum_step_hafnia_less_silica_eV": 0.365, "slab_gap_eV": 3.531, "highest_filled_state_shares": {"O": 0.96, "Si": 0.0, "Hf": 0.04, "Ba": 0.0, "Ta": 0.0}, "lowest_empty_state_shares": {"O": 0.68, "Si": 0.28, "Hf": 0.0, "Ba": 0.03, "Ta": 0.01}, "threshold_shift_V": -2.368, "largest_force_left_eV_per_angstrom": 0.162, "dopants": {"Ba": {"effective_coordination_number": 5.77, "oxygen_bond_angstrom": 2.743, "share_of_its_oxygens_on_Si": 0.34, "share_of_its_oxygens_on_Hf": 0.66}, "Ta": {"effective_coordination_number": 5.76, "oxygen_bond_angstrom": 1.988, "share_of_its_oxygens_on_Si": 0.18, "share_of_its_oxygens_on_Hf": 0.73}}, "Si_O_Si_bridges": 46, "oxygens_on_one_Si": 5, "O_O_bonds": 0}, "structure_from_the_learned_potentials": {"cell_angstrom": [10.5, 10.5, 31.0], "elements": "O O Si O Si Si Si O O O O Si O O O O O O O Si O Si O Si O Si Si O O Si O Si O O O O O Si O O Si O Si Si O O Si O O O O Si Si O O O Si O Si O O O O O O O O Si O Si Si O Hf O O Hf O Hf O O Hf O Hf O O O O O Hf Hf O O Hf O O O O Hf O O Hf O O O O O O O Hf Hf O O O O Hf O Hf O Hf Hf O O Hf Hf Hf O O Hf O O Hf O Hf O O O O Hf O Hf O O O O Ba O O O O O Ta Ba O O O Ba O O Ba Ba O Ta Ba", "tags": "0111000110110110100101010110110110111100010001011111101100011000100111012211111112222121122112112121121111221221212222211222112122222111221121211111111111111111111", "positions_angstrom": [[1.367, 3.552, 9.481], [2.27, 5.54, 10.919], [6.918, 4.859, 10.02], [5.456, 1.524, 15.619], [2.68, 0.043, 7.686], [1.785, 3.06, 7.985], [7.221, 2.867, 6.37], [5.953, 6.765, 17.806], [8.945, 8.667, 11.249], [1.906, 1.447, 7.918], [6.322, 9.284, 11.707], [5.998, 8.595, 13.137], [5.672, 4.278, 9.073], [0.456, 9.07, 14.782], [7.315, 7.601, 13.278], [3.459, 10.0, 9.032], [5.572, 9.877, 14.094], [0.466, 3.497, 7.06], [2.461, 7.602, 9.012], [3.257, 2.996, 13.228], [6.526, 1.433, 5.969], [2.369, 6.952, 11.723], [8.234, 2.994, 7.722], [7.712, 9.684, 10.951], [9.153, 5.465, 6.992], [7.018, 6.048, 12.81], [8.234, 1.234, 12.844], [6.089, 9.77, 7.203], [8.176, 0.678, 11.349], [5.434, 1.05, 14.12], [8.081, 5.749, 9.31], [0.063, 8.936, 11.298], [2.264, 3.039, 11.929], [5.876, 3.805, 6.583], [4.025, 4.403, 13.251], [0.871, 7.603, 11.757], [6.416, 5.815, 11.29], [1.501, 4.115, 10.973], [10.291, 7.312, 8.305], [7.688, 7.738, 7.78], [4.943, 3.433, 7.894], [0.499, 1.276, 14.429], [8.811, 6.591, 8.113], [9.366, 3.856, 6.84], [3.839, 0.305, 6.538], [3.504, 8.034, 11.137], [5.399, 0.698, 6.935], [5.98, 5.498, 13.912], [10.462, 4.349, 11.494], [8.418, 5.182, 12.926], [4.785, 7.593, 13.445], [1.384, 2.109, 15.516], [8.968, 3.972, 11.926], [5.242, 8.067, 8.993], [7.829, 3.718, 10.793], [3.139, 4.028, 17.258], [3.756, 8.474, 9.564], [8.5, 3.417, 5.45], [6.584, 8.789, 8.37], [4.2, 1.632, 13.202], [0.654, 3.341, 16.314], [1.533, 9.385, 7.39], [3.312, 3.668, 7.683], [7.314, 9.8, 9.419], [6.758, 1.635, 13.353], [0.505, 9.265, 9.782], [5.182, 1.82, 8.125], [10.472, 10.322, 13.936], [9.031, 2.651, 12.88], [4.267, 5.954, 13.845], [1.046, 8.33, 8.568], [0.386, 10.133, 12.341], [8.429, 9.771, 24.015], [4.931, 0.707, 25.542], [9.145, 2.131, 20.734], [0.711, 0.028, 17.911], [3.582, 7.658, 17.556], [1.919, 7.6, 18.736], [10.009, 10.25, 19.617], [0.496, 2.039, 18.552], [10.258, 0.494, 21.402], [10.176, 5.639, 23.734], [1.424, 4.52, 24.019], [3.179, 0.383, 23.731], [3.177, 5.631, 23.724], [1.454, 9.91, 21.837], [10.179, 0.388, 23.723], [3.798, 5.833, 19.239], [2.96, 2.895, 21.436], [6.678, 7.107, 25.116], [1.426, 0.705, 25.544], [8.51, 6.038, 16.714], [5.253, 7.716, 19.439], [1.424, 3.148, 25.493], [2.505, 3.569, 19.611], [1.362, 5.822, 17.712], [4.923, 3.149, 25.497], [8.849, 1.772, 18.653], [3.176, 3.105, 23.537], [5.045, 9.828, 21.915], [6.682, 10.162, 20.736], [8.426, 5.959, 25.55], [3.413, 7.978, 20.451], [2.217, 9.787, 19.042], [8.514, 4.624, 21.912], [0.483, 8.469, 17.581], [10.177, 8.362, 23.536], [6.677, 8.36, 23.533], [6.557, 4.925, 21.129], [10.178, 7.109, 25.122], [4.928, 5.958, 25.539], [8.156, 3.282, 17.635], [10.179, 3.112, 23.536], [8.477, 10.007, 21.868], [3.179, 7.104, 25.112], [3.178, 8.357, 23.528], [10.179, 1.856, 25.117], [6.679, 0.388, 23.726], [6.679, 1.854, 25.121], [3.304, 9.982, 20.813], [7.131, 0.921, 19.278], [8.429, 0.706, 25.543], [1.428, 9.771, 24.015], [3.178, 1.854, 25.121], [10.252, 3.708, 21.288], [3.876, 1.396, 20.643], [8.427, 8.401, 25.489], [3.203, 6.074, 21.182], [4.927, 8.399, 25.486], [8.43, 3.147, 25.491], [4.927, 4.516, 24.018], [6.679, 5.635, 23.727], [8.428, 4.523, 24.021], [9.3, 0.459, 17.184], [4.982, 9.727, 19.381], [7.166, 8.505, 19.846], [1.43, 8.399, 25.488], [4.929, 9.77, 24.015], [6.24, 3.9, 19.562], [7.356, 5.138, 18.087], [1.43, 5.958, 25.545], [1.1, 2.067, 21.554], [6.673, 3.109, 23.54], [10.387, 4.417, 19.448], [3.124, 8.964, 15.367], [4.51, 4.357, 21.804], [2.71, 6.543, 13.255], [2.466, 2.892, 14.614], [5.383, 6.608, 21.163], [1.616, 4.609, 21.915], [4.18, 5.609, 17.274], [9.421, 7.404, 21.152], [8.83, 0.117, 13.855], [5.68, 4.486, 16.927], [3.864, 6.144, 15.424], [0.176, 6.361, 15.504], [1.988, 0.93, 16.486], [1.351, 6.735, 20.454], [7.391, 3.518, 15.221], [4.838, 2.034, 18.171], [7.729, 5.981, 19.83], [1.289, 3.897, 18.193], [8.139, 8.669, 17.334]]}, "structure_after_r2SCAN": {"cell_angstrom": [10.5, 10.5, 31.0], "elements": "O O Si O Si Si Si O O O O Si O O O O O O O Si O Si O Si O Si Si O O Si O Si O O O O O Si O O Si O Si Si O O Si O O O O Si Si O O O Si O Si O O O O O O O O Si O Si Si O Hf O O Hf O Hf O O Hf O Hf O O O O O Hf Hf O O Hf O O O O Hf O O Hf O O O O O O O Hf Hf O O O O Hf O Hf O Hf Hf O O Hf Hf Hf O O Hf O O Hf O Hf O O O O Hf O Hf O O O O Ba O O O O O Ta Ba O O O Ba O O Ba Ba O Ta Ba", "tags": "0111000110110110100101010110110110111100010001011111101100011000100111012211111112222121122112112121121111221221212222211222112122222111221121211111111111111111111", "positions_angstrom": [[1.367, 3.552, 9.481], [2.206, 5.55, 10.909], [6.904, 4.881, 10.03], [5.401, 1.534, 15.672], [2.68, 0.043, 7.686], [1.785, 3.06, 7.985], [7.221, 2.867, 6.37], [5.612, 6.909, 17.934], [8.937, 8.72, 11.257], [1.906, 1.447, 7.918], [6.3, 9.29, 11.711], [5.974, 8.614, 13.152], [5.672, 4.278, 9.073], [0.389, 9.138, 14.761], [7.298, 7.624, 13.292], [3.459, 10.0, 9.032], [5.535, 9.897, 14.097], [0.466, 3.497, 7.06], [2.461, 7.602, 9.012], [3.163, 3.003, 13.308], [6.526, 1.433, 5.969], [2.348, 6.957, 11.722], [8.234, 2.994, 7.722], [7.685, 9.718, 10.967], [9.153, 5.465, 6.992], [7.002, 6.081, 12.794], [8.141, 1.287, 12.866], [6.089, 9.77, 7.203], [8.096, 0.727, 11.365], [5.364, 1.067, 14.169], [8.081, 5.749, 9.31], [0.056, 8.984, 11.314], [2.186, 3.054, 11.984], [5.876, 3.805, 6.583], [3.988, 4.375, 13.258], [0.874, 7.659, 11.775], [6.404, 5.87, 11.263], [1.46, 4.113, 10.989], [10.291, 7.312, 8.305], [7.688, 7.738, 7.78], [4.943, 3.433, 7.894], [0.422, 1.349, 14.455], [8.811, 6.591, 8.113], [9.366, 3.856, 6.84], [3.839, 0.305, 6.538], [3.495, 8.032, 11.125], [5.399, 0.698, 6.935], [5.968, 5.479, 13.862], [10.408, 4.336, 11.453], [8.41, 5.238, 12.903], [4.78, 7.592, 13.429], [1.259, 2.174, 15.606], [8.926, 3.996, 11.943], [5.242, 8.067, 8.993], [7.786, 3.736, 10.807], [2.866, 4.173, 17.447], [3.756, 8.474, 9.564], [8.5, 3.417, 5.45], [6.584, 8.789, 8.37], [4.086, 1.621, 13.288], [0.493, 3.359, 16.431], [1.533, 9.385, 7.39], [3.312, 3.668, 7.683], [7.314, 9.8, 9.419], [6.666, 1.679, 13.379], [0.505, 9.265, 9.782], [5.182, 1.82, 8.125], [10.41, 10.402, 13.935], [8.953, 2.692, 12.908], [4.258, 5.935, 13.829], [1.046, 8.33, 8.568], [0.355, 10.203, 12.337], [8.099, 9.959, 24.187], [4.601, 0.894, 25.714], [8.832, 2.17, 20.91], [0.505, 0.127, 18.009], [2.941, 7.494, 17.278], [1.622, 7.696, 18.803], [9.776, 10.374, 19.72], [0.368, 2.1, 18.728], [9.964, 0.538, 21.545], [9.846, 5.827, 23.905], [1.094, 4.708, 24.191], [2.849, 0.571, 23.902], [2.847, 5.818, 23.896], [1.178, 9.995, 21.969], [9.849, 0.576, 23.894], [3.615, 5.985, 19.239], [2.609, 2.901, 21.629], [6.348, 7.294, 25.287], [1.096, 0.893, 25.715], [8.195, 6.158, 16.96], [5.167, 7.633, 19.794], [1.094, 3.335, 25.665], [2.21, 3.976, 19.939], [0.833, 5.831, 17.922], [4.593, 3.336, 25.669], [8.661, 1.913, 18.826], [2.846, 3.292, 23.709], [4.737, 10.056, 22.071], [6.412, 10.297, 20.892], [8.095, 6.146, 25.721], [3.162, 7.962, 20.539], [1.982, 9.771, 19.117], [8.185, 4.757, 22.054], [0.122, 8.565, 17.707], [9.847, 8.549, 23.708], [6.347, 8.548, 23.704], [6.185, 4.858, 21.351], [9.848, 7.297, 25.293], [4.598, 6.145, 25.71], [7.9, 3.375, 17.77], [9.849, 3.3, 23.707], [8.175, 10.143, 22.042], [2.848, 7.291, 25.284], [2.848, 8.544, 23.7], [9.849, 2.043, 25.289], [6.349, 0.575, 23.897], [6.348, 2.041, 25.292], [3.031, 9.952, 20.949], [6.967, 0.896, 19.31], [8.099, 0.893, 25.715], [1.098, 9.958, 24.186], [2.848, 2.041, 25.293], [9.909, 3.768, 21.486], [3.38, 1.436, 20.616], [8.097, 8.588, 25.66], [2.827, 5.955, 21.132], [4.597, 8.586, 25.658], [8.1, 3.335, 25.662], [4.597, 4.703, 24.19], [6.348, 5.822, 23.899], [8.098, 4.71, 24.192], [9.126, 0.641, 17.302], [4.803, 9.666, 19.582], [7.001, 8.6, 20.174], [1.1, 8.587, 25.659], [4.599, 9.957, 24.186], [6.045, 3.817, 19.758], [7.048, 5.207, 18.258], [1.1, 6.146, 25.716], [0.742, 2.157, 21.75], [6.343, 3.296, 23.712], [9.966, 4.324, 19.586], [2.978, 8.925, 15.234], [4.193, 4.288, 21.933], [2.718, 6.54, 13.231], [2.371, 2.947, 14.702], [4.94, 6.524, 21.47], [1.241, 4.701, 22.11], [3.973, 5.718, 17.313], [9.125, 7.413, 21.404], [8.767, 0.16, 13.843], [5.489, 4.533, 17.066], [3.9, 6.09, 15.395], [-0.167, 6.591, 15.768], [1.823, 0.979, 16.578], [1.028, 6.784, 20.487], [7.269, 3.556, 15.364], [4.658, 2.098, 18.276], [7.079, 6.153, 20.036], [1.022, 3.993, 18.368], [7.849, 8.939, 17.701]]}, "run_times": ["melt and quench of 2 cells with the learned potential PET-MAD, 64 runs (163 atoms): 2,052 to 5,131 s each on 4 vCPUs (AMD EPYC, Intel Xeon).", "r²SCAN relaxation, 128 runs (163 atoms): 124 to 1,197 s each on 16 vCPUs (AMD EPYC, Intel Xeon).", "HSE06 single point, 4 runs (163 atoms): 412 to 1,347 s each on 16 vCPUs (AMD EPYC, Intel Xeon)."]}